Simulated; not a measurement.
{"formula": "TiWMn2", "space_group": "Fm-3m", "property": "optical response and colour of a metal", "method": {"name": "r²SCAN", "program": "dft", "known_error": "In our tests on 21 metals, its reflectance near 633 nm missed the measured one by 4 percentage points in the median, but by 19 to 28 in copper, TiN and AuAl₂, and in an earlier test by 38 in VN."}, "notes": ["The spectrum is that of independent particles, without local fields or spin–orbit coupling. The free electrons' damping isn't calculated, but taken as 0.1 eV. The transitions between bands are smeared by 0.1 eV, and their lifetimes, which would smooth peaks and dips, are left out.", "A reflectance is a flat surface's at normal incidence, and the colour is that of its mirror reflection in daylight. They and ε are means over polarisations. The film is free-standing and has that mean ε, and the sunlight is AM1.5G. The sphere is far smaller than the wavelength, and a value for a range is a mean over photon energy. The dip is the lowest clear local minimum from 390 to 750 nm, and its place is only rough.", "The lowest plasmon is taken as the first energy at which ε₁ rises through zero with an ε₂ under 2, or under 5 if that zero is sharp. The strongest peak of energy loss can lie far higher. Over 8 eV ε₁ often grazes zero, so the plasmon can be many eV wide, and another zero could have counted. Its energy hasn't been tested against measurement."], "structure": {"cell": {"a": 5.927}, "sites": [["Ti", "4a", 0, 0, 0], ["W", "4b", 0.5, 0.5, 0.5], ["Mn", "8c", 0.25, 0.25, 0.25]], "relaxed_in": "r²SCAN", "starting_structure": "a calculated one from the Open Quantum Materials Database"}, "values": {"unscreened_plasma_energy_of_free_electrons_eV": 3.58, "lowest_plasmon_eV": 10.98, "interband_onset_eV": null, "reflectance_percent": {"450 nm": 60, "550 nm": 64, "633 nm": 65, "650 nm": 64}, "permittivity_at_633_nm": {"ε1": 23, "ε2": 53}, "dip_in_reflectance": {"wavelength_nm": 450, "reflectance_percent": 60}, "interband_ε2": {"0.5 eV": 36, "0.75 eV": 14, "1 eV": 13, "1.25 eV": 24, "1.5 eV": 35, "2 eV": 54, "3 eV": 35, "5 eV": 17}, "colour_CIELAB": {"L*": 84, "a*": 0, "b*": 2, "C*": 2}, "sunlight_absorbed_by_an_opaque_piece_percent": 40, "daylight_through_a_10_nm_film_percent": 8, "absorption_of_a_small_sphere_in_water_um2_per_um3": {"400 to 700 nm": 6.4, "700 to 1350 nm": 1.8}, "mean_interband_ε2_from_800_to_2500_nm": 21}, "ground_state": {"method": "r²SCAN", "program": "dft", "energy_above_hull_meV_per_atom": 26, "magnetic_order": "none"}, "notes_on_the_results": {"notes": ["The mean ε₁ first rises through zero at 0.70 eV, but with an ε₂ of 18 that is too damped to count as a plasmon. The lowest zero that is sharp, or has little loss, is the plasmon at 10.98 eV.", "Up to 8 eV, the mean ε₂ of the transitions between bands has local peaks of 54 at 2.0 eV and 26 at 4.7 eV. It is already over 1 at 0.3 eV, the lowest energy that is looked at, so no onset is given. A clear window, in which it stays under 1 just above the plasmon, is looked for only where the plasmon lies under 5 eV.", "Between 0.5 and 5 eV, a small sphere of it in water absorbs with its most prominent peak at 4.40 eV, where its cross-section for each volume is 25 μm² per μm³ and ε is −2.8 + 19i. The sphere's plasmon needs ε₁ near −3.5 and a small ε₂."]}, "run_times": {"this_property": ["r²SCAN single point with independent-particle optics (4 atoms, 11×11×11 k-mesh, 67 bands, k·p interpolation between the k-points): 27 s on 4 vCPUs (AMD EPYC)."]}}